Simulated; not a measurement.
{"film": "amorphous In–Ga–Zn oxide (In:Ga:Zn = 1:1:2)", "defect": "none", "method": "Plane-wave PAW DFT in VASP 6.6.1, with the potentials In_d, Ga_d_GW, Zn, O and H, at 450 eV, in a periodic amorphous cell of about 72 metal atoms, made self-consistent at the one k-point (¼, ¼, ¼). Each run begins with a rough one in PBEsol, which in a charged cell gives a BRMIX warning, as it starts from neutral atoms. Every run is a single point at a structure that r²SCAN relaxed in our DFT code, in a cell that a learned potential had quenched. r²SCAN and LAK are meta-GGAs, and HSE06 is a screened hybrid. A shift is a core electron's binding energy, as XPS sees it, less its element's mean in the perfect cell. An initial-state shift has no hole, and is that of the depth of r²SCAN's 1s level, for the metals too. A shift with the hole comes from the cost in total energy of taking an electron from one atom's O 1s, In 3d, Ga 2p or Zn 2p shell and out of the cell, while the valence electrons relax, without spin, and the atoms and the other core electrons are held. That cost less the 1s level's depth is set against its mean over eight O, or two atoms of that metal, drawn at random from the perfect cell, and the difference is added to the initial-state shift. So a cell's drawn atoms of one element have the same mean shift in every method, and the methods' agreement on the metals is partly by construction. The crystals were relaxed in r²SCAN in VASP, and then run likewise. In, Ga and Zn count as bonded to O within 2.65, 2.35 and 2.5 Å, and to H within 2.45, 2.2 and 2.25, and H to O within 1.3.", "film's_making": "The film is modelled by 8 cubic, periodic and stoichiometric cells of 162 atoms, with no surface and no hydrogen of their own. A learned potential cooled each from a melt, at 30 K/ps from 1,900 to 700 K, at no pressure. Most compositions were cooled more slowly, but those like this one then tend to crystallise. r²SCAN relaxed the cells to zero pressure, though a cube keeps a shear stress of about 1 GPa, and aged them: it put a vacancy (neutral, and +2) or a proton at each O, or a hydride beside each metal atom, relaxed, undid that and relaxed again, and kept any form that was over 0.04 eV lower with no O–O or metal–metal bond. A wider search can still find lower ones. A sputtered or ALD film isn't made so, and its structure may differ.", "known_errors": "An initial-state shift can have the wrong sign beside a defect: in our first 450 or so defects, r²SCAN's hole added 0.4 to 1.0 eV at a hydroxyl, and took 0.3 to 1.0 eV from a metal with trapped electrons, 0.2 ± 0.1 from a hydride's metal and 0.1 ± 0.2 from an O beside a vacancy. Beside a charged defect that was alone, with no free carriers, the shifts would be roughly 0.2 eV higher for each positive charge and lower for each negative one, which can be 100% of them, and that isn't added. The few drawn atoms leave the zero of the shifts with a hole unsure by about 0.04 eV, or 8% of a shift of 0.5 eV. In five defects' cells, a cutoff of 600 eV or four k-points moved r²SCAN's shifts by at most 0.01 eV, or 2% of their mean size. Between gases, such shifts were within about 5% of those of PySCF with all electrons, though each metal had only two or three gases. No larger cell was tried, and no second code has repeated a film.", "lab_check": "Against hydroxyls' measured O 1s shifts in eight crystalline hydroxides and oxyhydroxides, r²SCAN's were 14% (0.16 eV) off on average, mostly too small, which passes our bar of 25%. LAK's and HSE06's were 12% off. In amorphous InGaZnO₄, ZnGa₂O₄ and ZnAl₂O₄, seven separations of O 1s from a metal's line, less the same in that metal's own oxide, were 92% (0.23 eV) off in r²SCAN, which misses that bar, though the sources themselves scatter by 0.1 to 0.3 eV. The shifts of metal–metal bonds in GaSe and InSe had the right sign and were 33% too small, but are too few for a test. No shift at a vacancy or a hydride was checked.", "series": "XPS shifts: perfect cells of amorphous In–Ga–Zn oxide (In:Ga:Zn = 1:1:2)", "cell": {"name": "cell 8", "atoms": "In18 Ga18 Zn36 O90", "side_Å": 12.73, "film's_density_g/cm³": 5.67}, "atoms": [{"line": "In 3d of atom 0", "neighbours": "O at 2.07, 2.12, 2.15, 2.22, 2.26 and 2.52 Å; nearest metal Zn at 3.12 Å", "initial-state_shift_in_r²SCAN_eV": -0.04, "shift_with_the_hole_eV": {"r²SCAN": -0.04, "LAK": -0.05, "HSE06": -0.05}}, {"line": "In 3d of atom 10", "neighbours": "O at 2.06, 2.08, 2.09, 2.19 and 2.41 Å; nearest metal Ga at 2.88 Å", "initial-state_shift_in_r²SCAN_eV": 0.27, "shift_with_the_hole_eV": {"r²SCAN": 0.26, "LAK": 0.27, "HSE06": 0.27}}, {"line": "Ga 2p of atom 21", "neighbours": "O at 1.82, 1.83, 1.85 and 1.85 Å; nearest metal Zn at 2.99 Å", "initial-state_shift_in_r²SCAN_eV": -0.33, "shift_with_the_hole_eV": {"r²SCAN": -0.27, "LAK": -0.3, "HSE06": -0.28}}, {"line": "Ga 2p of atom 22", "neighbours": "O at 1.87, 1.94, 1.95, 1.96 and 2.06 Å; nearest metal Ga at 2.77 Å", "initial-state_shift_in_r²SCAN_eV": 0.04, "shift_with_the_hole_eV": {"r²SCAN": -0.02, "LAK": 0.01, "HSE06": -0.01}}, {"line": "Zn 2p of atom 62", "neighbours": "O at 1.98, 2.00, 2.02 and 2.02 Å; nearest metal Zn at 2.91 Å", "initial-state_shift_in_r²SCAN_eV": 0.43, "shift_with_the_hole_eV": {"r²SCAN": 0.39, "LAK": 0.38, "HSE06": 0.4}}, {"line": "Zn 2p of atom 69", "neighbours": "O at 2.02, 2.07, 2.09, 2.09 and 2.31 Å; nearest metal Zn at 2.79 Å", "initial-state_shift_in_r²SCAN_eV": 0.14, "shift_with_the_hole_eV": {"r²SCAN": 0.18, "LAK": 0.19, "HSE06": 0.16}}, {"line": "O 1s of atom 74", "neighbours_(and_how_many_O_each_metal_has)": "Zn at 1.90 Å (4 O), Zn at 2.04 Å (4 O), In at 2.14 Å (5 O), In at 2.39 Å (6 O)", "initial-state_shift_in_r²SCAN_eV": 0.05, "shift_with_the_hole_eV": {"r²SCAN": -0.03, "LAK": -0.04, "HSE06": -0.04}}, {"line": "O 1s of atom 78", "neighbours_(and_how_many_O_each_metal_has)": "Zn at 1.96 Å (4 O), In at 2.03 Å (4 O), In at 2.07 Å (5 O)", "initial-state_shift_in_r²SCAN_eV": -0.26, "shift_with_the_hole_eV": {"r²SCAN": -0.31, "LAK": -0.32, "HSE06": -0.29}}, {"line": "O 1s of atom 99", "neighbours_(and_how_many_O_each_metal_has)": "Zn at 1.89 Å (4 O), In at 2.12 Å (6 O), In at 2.13 Å (6 O)", "initial-state_shift_in_r²SCAN_eV": -0.94, "shift_with_the_hole_eV": {"r²SCAN": -1.0, "LAK": -1.01, "HSE06": -1.02}}, {"line": "O 1s of atom 121", "neighbours_(and_how_many_O_each_metal_has)": "Zn at 1.89 Å (4 O), Zn at 1.91 Å (4 O), In at 2.13 Å (6 O)", "initial-state_shift_in_r²SCAN_eV": -0.56, "shift_with_the_hole_eV": {"r²SCAN": -0.55, "LAK": -0.57, "HSE06": -0.6}}, {"line": "O 1s of atom 127", "neighbours_(and_how_many_O_each_metal_has)": "Ga at 1.86 Å (4 O), In at 2.07 Å (6 O), In at 2.09 Å (5 O)", "initial-state_shift_in_r²SCAN_eV": 0.07, "shift_with_the_hole_eV": {"r²SCAN": 0.2, "LAK": 0.23, "HSE06": 0.24}}, {"line": "O 1s of atom 129", "neighbours_(and_how_many_O_each_metal_has)": "Ga at 1.90 Å (4 O), Zn at 1.94 Å (4 O), Ga at 2.06 Å (5 O), In at 2.41 Å (5 O)", "initial-state_shift_in_r²SCAN_eV": 0.14, "shift_with_the_hole_eV": {"r²SCAN": 0.24, "LAK": 0.26, "HSE06": 0.23}}, {"line": "O 1s of atom 141", "neighbours_(and_how_many_O_each_metal_has)": "Zn at 1.97 Å (4 O), Zn at 2.03 Å (4 O), In at 2.08 Å (5 O), In at 2.15 Å (5 O)", "initial-state_shift_in_r²SCAN_eV": 0.0, "shift_with_the_hole_eV": {"r²SCAN": -0.01, "LAK": -0.03, "HSE06": 0.0}}, {"line": "O 1s of atom 148", "neighbours_(and_how_many_O_each_metal_has)": "Zn at 1.91 Å (4 O), Zn at 2.02 Å (4 O), Zn at 2.03 Å (4 O), In at 2.19 Å (5 O)", "initial-state_shift_in_r²SCAN_eV": 0.52, "shift_with_the_hole_eV": {"r²SCAN": 0.49, "LAK": 0.49, "HSE06": 0.5}}], "initial-state_shifts_of_all_its_atoms_in_r²SCAN_eV": {"In": {"atoms": 18, "standard_deviation": 0.27, "least": -0.57, "most": 0.45, "mean_by_neighbours,_where_three_or_more_have_them": {"the 8 with 5 O": 0.07, "the 8 with 6 O": -0.18}}, "Ga": {"atoms": 18, "standard_deviation": 0.23, "least": -0.47, "most": 0.41, "mean_by_neighbours,_where_three_or_more_have_them": {"the 16 with 4 O": -0.02}}, "Zn": {"atoms": 36, "standard_deviation": 0.28, "least": -0.55, "most": 0.52, "mean_by_neighbours,_where_three_or_more_have_them": {"the 29 with 4 O": 0.01, "the 7 with 5 O": -0.04}}, "O": {"atoms": 90, "standard_deviation": 0.35, "least": -0.94, "most": 0.78, "mean_by_neighbours,_where_three_or_more_have_them": {"the 10 with Ga2Zn": 0.08, "the 5 with GaZn2": -0.33, "the 7 with GaZn3": 0.3, "the 7 with In2Ga": -0.05, "the 3 with In2GaZn": 0.16, "the 4 with In2Zn": -0.47, "the 10 with In2Zn2": -0.1, "the 5 with In3Zn": -0.17, "the 8 with InGaZn": -0.22, "the 14 with InGaZn2": 0.21, "the 3 with InZn2": -0.65, "the 4 with InZn3": 0.27, "the 5 with Zn4": -0.03}}}, "mean_binding_energy_of_O_1s_less_a_metal_line's,_less_the_same_in_its_crystalline_oxide_eV": {"In 3d, against In₂O₃": {"r²SCAN": 0.12, "LAK": 0.09, "HSE06": 0.07}, "Ga 2p, against β-Ga₂O₃": {"r²SCAN": -0.34, "LAK": -0.34, "HSE06": -0.35}, "Zn 2p, against ZnO": {"r²SCAN": -0.5, "LAK": -0.54, "HSE06": -0.49}}, "mean_seconds_for_one_hole_on_16_vCPUs,_with_the_last_two_starting_from_r²SCAN's_orbitals": {"the start in PBEsol": 243, "r²SCAN": 401, "LAK": 455, "HSE06": 2558}, "run_times": ["r²SCAN ground state, with core levels and field gradients, in VASP (162 atoms): 724 s on 16 vCPUs (AMD EPYC).", "single points with a core hole in r²SCAN, then LAK, then HSE06, in VASP, 14 runs (162 atoms): 2,699 to 4,799 s each on 16 vCPUs (AMD EPYC, Intel Xeon).", "LAK ground state, with core levels and field gradients, in VASP (162 atoms): 1,160 s on 16 vCPUs (Intel Xeon).", "HSE06 ground state, with core levels and field gradients, in VASP (162 atoms): 2,194 s on 16 vCPUs (AMD EPYC)."]}